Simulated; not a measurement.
{"formula": "Tb2Ru2O7", "space_group": "Fd-3m", "property": "electric field gradients and quadrupole couplings", "method": {"name": "r²SCAN", "program": "our DFT code", "known_error": "In our tests on 74 crystals, none a known magnet or with a U, 83 quadrupole couplings lay typically 10% from the measured ones, but small ones can be far off, and in four salts with nearly degenerate d orbitals Fe's Mössbauer splittings were mostly 1.6 to 3 times too large."}, "notes": ["The gradients are for atoms at rest. Vzz is the tensor's principal value of largest size. A coupling is the size of eQVzz/h, for the isotope's tabulated quadrupole moment Q (Stone, IAEA, INDC(NDS)-0833, 2021). A site's number counts its element's sites in the structure's order.", "Any hyperfine field from the 4f moments of Tb is left out.", "The remaining notes are on the crystal's structure and ground state.", "Tb is calculated as trivalent, with its 4f electrons held in the core, so their moment and levels are left out. Its PAW file is pslibrary's, regenerated with an added f projector that was set by agreement with VASP.", "Tb's filled 4f level can really lie above the anions' bands, and narrow the gap greatly.", "r²SCAN can choose the wrong magnetic order, or give one to a crystal that really has none."], "caution": "The crystal's structure or ground state is in some doubt; see the notes after the results.", "structure": {"origin_choice": 2, "cell": {"a": 10.173}, "sites": [["Tb", "16c", 0, 0, 0], ["Ru", "16d", 0.5, 0.5, 0.5], ["O", "8a", 0.125, 0.125, 0.125], ["O", "48f", 0.4143, 0.125, 0.125]], "relaxed_in": "r²SCAN", "starting_structure": "a calculated one from the Materials Project"}, "values": {"sites": {"Tb": {"Vzz_1e21_V_per_m2": null}, "Ru": {"Vzz_1e21_V_per_m2": -15.9, "asymmetry": 0.04, "isotope": "101Ru", "quadrupole_coupling_size_MHz": 177, "highest_NQR_line_MHz": 53.0}, "O1": {"Vzz_1e21_V_per_m2": -0.135, "asymmetry": 0.08, "Vzz_axis": "along ⟨100⟩", "isotope": "17O", "quadrupole_coupling_size_MHz": 0.083, "highest_NQR_line_MHz": 0.025}, "O2": {"Vzz_1e21_V_per_m2": 6.02, "asymmetry": 0.58, "Vzz_axis": "along ⟨110⟩", "isotope": "17O", "quadrupole_coupling_size_MHz": 3.73, "highest_NQR_line_MHz": 1.06}}}, "ground_state": {"method": "r²SCAN", "program": "our DFT code", "energy_above_hull_meV_per_atom": 0, "magnetic_order_without_4f_moments": "antiferromagnetic", "kind_of_order_is_decided_in_this_method": false}, "notes_on_the_results": {"notes": ["In 10²¹ V/m², Vzz comes out as −25.3 (asymmetry 0.07) at Tb. That isn't given as a value, since the 4f electrons are frozen as a round shell, which leaves out their own gradient.", "By Löwdin's projections, O1's p orbital along the axis of Vzz holds 1.66 electrons, and the two across it 1.66 each on average; O2's p orbital along the axis of Vzz holds 1.55 electrons, and the two across it 1.70 each on average. These counts move charge from anions to cations, so they compare only between sites with like neighbours, and to about 0.03 electron. In our tests an imbalance of under 0.2 electron followed the gradient poorly.", "The structure's symmetry would allow no gradient at O1, but the magnetic order, or a distortion too slight to be shown, breaks that symmetry.", "The gradients are those of the magnetic state, whose order, uneven filling of the orbitals or slight distortion can give a site a gradient or an asymmetry that the structure's symmetry forbids. Where it makes a site's atoms differ, the largest is given. Vzz runs from +5.79 to +6.02 at O2. An NQR line leaves out the hyperfine field of that order, which would split it.", "The remaining notes are on the crystal's structure and ground state.", "The magnetic order is undecided, since the states that were compared may fill their orbitals differently.", "In its magnetic order, a distortion shifts atoms by up to 0.02 Å, which is averaged out in the structure that is given.", "Without a U, the gap in r²SCAN of a compound with moments on an open d shell can be several times too narrow.", "The ground state leaves out spin–orbit coupling, which is strong on Ru, and can change or remove the moments, and with them the order and any gap."]}, "run_times": {"this_property": ["Our DFT code, r²SCAN single point with electric field gradients (44 atoms, 72 k-points, spin-polarised): 78 s on 16 vCPUs (AMD EPYC).", "Our DFT code, r²SCAN single point (44 atoms, 72 k-points, spin-polarised): 99 s on 16 vCPUs (AMD EPYC).", "Together these used 47 vCPU-minutes."]}}